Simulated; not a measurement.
{"formula": "Tb2Au2In", "space_group": "P4/mbm", "property": "Mössbauer parameters", "of": {"nucleus": "197Au"}, "method": {"name": "r²SCAN", "program": "our DFT code", "known_error": "Those of linear gold(I) were 11 to 38% too small, and those of square-planar gold(III) up to 1.9 mm/s off, most of all where the measured one is near zero."}, "notes": ["Spin–orbit coupling is left out, which can move the gradients at and beside Au and In. In our tests it moved some heavy elements' by next to nothing, and Bi's in Bi₂Se₃ by over half.", "The line was fitted to shifts from −1.47 to +2.45 mm/s, so one outside that range may be further off.", "The remaining notes are on the crystal's structure and ground state.", "Tb is calculated as trivalent, with its 4f electrons held in the core, so their moment and levels are left out. Its PAW file is pslibrary's, regenerated with an added f projector that was set by agreement with VASP.", "The ground state's values with spin–orbit coupling are our DFT code's without it, plus the changes that VASP finds in r²SCAN, since our DFT code can't add it with our PAW files that hold 4f electrons in the core."], "values": {"sites": {"Au": {"isomer_shift_mm_per_s": null, "quadrupole_splitting_mm_per_s": 2.37, "Vzz_1e21_V_per_m2": 21.4, "asymmetry": 0.53, "Vzz_axis": "along c"}}}, "structure": {"cell": {"a": 7.932, "c": 3.724}, "sites": [["Tb", "4g", 0.17, 0.67, 0], ["Au", "4h", 0.3718, 0.8718, 0.5], ["In", "2b", 0, 0, 0.5]], "relaxed_in": "r²SCAN", "starting_structure": "a calculated one from the Materials Project"}, "ground_state": {"method": "r²SCAN", "program": "our DFT code", "energy_above_hull_meV_per_atom": 0, "magnetic_order_without_4f_moments": "none"}, "notes_on_the_results": {"notes": ["The parameters are for atoms at rest. Velocities are for the γ ray of 77.3 keV. The splitting has the sign of eQVzz, for the ground level's tabulated quadrupole moment Q of +547 mb (Stone, IAEA, INDC(NDS)-0833, 2021).", "At Au the isomer shift comes out as +6.42 mm/s.", "By Löwdin's projections in our DFT code, Au's d orbitals hold 9.56 electrons, and dxy + dx²−y² − (dxz + dyz)/2 − dz² is 0.00, with z along the axis of Vzz. These counts move charge from anions to cations, so they compare only between sites with like neighbours, and to about 0.03 electron. A positive imbalance makes Vzz more positive, but uneven p orbitals, which aren't counted, often outweigh it.", "The isomer shift is against a source in Pt, from the density at the nucleus by a straight line that is fitted to the measured shifts of 12 sites. It misses those by nearly a fifth of their range, so the shift isn't given as a value. Any hyperfine field from the 4f moments of Tb is left out."]}, "run_times": {"this_property": ["Our DFT code, r²SCAN single point with electric field gradients (10 atoms, 1,782 k-points): 3.4 min on 4 vCPUs (Intel Xeon).", "Our DFT code, r²SCAN single point with electric field gradients on a coarser k-mesh as a check (10 atoms, 792 k-points): 31 s on 4 vCPUs (Intel Xeon).", "Our DFT code, r²SCAN single point (10 atoms, 400 k-points): 33 s on 4 vCPUs (AMD EPYC).", "Together these used 18 vCPU-minutes."]}}